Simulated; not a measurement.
{"formula": "RbYS4", "space_group": "P4/nbm", "property": "band gap", "method": {"name": "HSE06, without phonons or spin–orbit coupling, but for the values that name the coupling", "program": "dft", "known_error": "In our tests on 150 semiconductors to which it gave 1 to 4 eV, HSE06 missed the measured gap by 0.3 eV on average, and was up to about 1 eV too narrow in ionic ones."}, "notes": ["HSE06's band edges were sought on its k-mesh, at points where the ground state's bands lie at or near their edges, and where its own levels pointed to a narrower gap. So a place that symmetry doesn't fix is usually taken from those bands, and is only rough.", "Coordinates of k are in the reciprocal axes of the conventional cell."], "values": {"band_gap_eV": 2.02, "gap_type": "indirect", "valence_top_at": "Γ", "conduction_bottom_at": "near k = (0.29, 0.29, 0)", "least_direct_gap_eV": 2.43, "least_direct_gap_at": "Γ", "band_gap_with_spin_orbit_eV": 2.02}, "structure": {"origin_choice": 2, "cell": {"a": 5.955, "c": 8.25}, "sites": [["Rb", "2a", 0.25, 0.25, 0], ["Y", "2b", 0.25, 0.25, 0.5], ["S", "8m", 0.125, 0.875, 0.3035]], "relaxed_in": "r²SCAN", "starting_structure": "a calculated one, made by putting other elements into a structure from the Materials Project or the Crystallography Open Database and relaxing it with the learned potential PET-OMat"}, "ground_state": {"method": "r²SCAN", "program": "dft", "energy_above_hull_meV_per_atom": 12, "band_gap_eV": 1.39, "magnetic_order": "none"}, "notes_on_the_results": {"notes": ["Spin–orbit coupling doesn't change the gap in r²SCAN on this structure, and so is taken not to change HSE06's."]}, "run_times": {"this_property": ["HSE06 single point with band energies (12 atoms, 64 k-points, bands at 2 k-points): 22 s on 16 vCPUs (Intel Xeon).", "r²SCAN+SOC single point with band energies (12 atoms, 36 k-points, with a search for the band edges over many further k-points): 4 s on 16 vCPUs (AMD EPYC).", "Together these used 6.9 vCPU-minutes.", "Of these, the runs added for a study of the band edges with spin–orbit coupling (methods run: r²SCAN+SOC) used 64 vCPU-seconds.", "A calculation may also rest on runs that weren't added for it."]}}